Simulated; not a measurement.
{"formula": "Pd6Cu3Sn", "space_group": "P2_1/m", "property": "Mössbauer parameters", "of": {"nucleus": "119Sn"}, "method": {"name": "r²SCAN", "program": "dft", "known_error": "In our tests its isomer shifts missed 27 measured ones by 0.12 mm/s on average, and its splittings were typically a quarter off, and too large for tin(II)."}, "notes": ["The parameters are for atoms at rest. Velocities are for the γ ray of 23.87 keV. The splitting has the sign of eQVzz, for the excited level's tabulated quadrupole moment Q of −132 mb (Stone, IAEA, INDC(NDS)-0833, 2021).", "The isomer shift is against CaSnO₃ or SnO₂, from the density at the nucleus by a straight line that is fitted to the measured shifts of 27 sites. How well it ranks similar crystals hasn't been tested.", "Spin–orbit coupling is left out, which can move the gradients at and beside Sn. In our tests it moved some heavy elements' by next to nothing, and Bi's in Bi₂Se₃ by over half.", "Where the asymmetry is near 1, the signs and Vzz's axis say little."], "structure": {"cell": {"a": 7.867, "b": 4.146, "c": 8.981, "beta": 99.62}, "sites": [["Pd", "2e", 0.0356, 0.25, 0.3975], ["Pd", "2e", 0.243, 0.25, 0.9809], ["Pd", "2e", 0.3381, 0.25, 0.2949], ["Pd", "2e", 0.4391, 0.25, 0.5893], ["Pd", "2e", 0.6644, 0.25, 0.2087], ["Pd", "2e", 0.8807, 0.25, 0.8078], ["Cu", "2e", 0.1507, 0.25, 0.6842], ["Cu", "2e", 0.7547, 0.25, 0.5134], ["Cu", "2e", 0.9534, 0.25, 0.1004], ["Sn", "2e", 0.566, 0.25, 0.8789]], "relaxed_in": "r²SCAN", "starting_structure": "a calculated one from the Alexandria database"}, "values": {"sites": {"Sn": {"isomer_shift_mm_per_s": 1.54, "quadrupole_splitting_mm_per_s": -0.4, "Vzz_1e21_V_per_m2": 4.23, "asymmetry": 0.96, "Vzz_axis": "at 46° to its shortest bond (to Pd)"}}}, "ground_state": {"method": "r²SCAN", "program": "dft", "energy_above_hull_meV_per_atom": 40, "magnetic_order": "none"}, "notes_on_the_results": {"notes": ["By Löwdin's projections, Sn's valence shell holds 1.34 s and 2.60 p electrons, of which the p orbital along the axis of Vzz holds 0.82 electrons, and the two across it 0.89 each on average. These counts move charge from anions to cations, so they compare only between sites with like neighbours, and to about 0.03 electron. In our tests an imbalance of under 0.2 electron followed the gradient poorly. In a few test crystals an s electron was worth about +3.6 mm/s of shift, and a p electron −0.4."]}, "run_times": {"this_property": ["r²SCAN single point with electric field gradients, 2 runs (20 atoms): 61 s (320 k-points) and 1.7 min (616 k-points) on 16 vCPUs (Intel Xeon).", "r²SCAN single point (20 atoms, 320 k-points): 82 s on 16 vCPUs (Intel Xeon).", "Together these used 66 vCPU-minutes."]}}